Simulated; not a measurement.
{"formula": "CN", "space_group": "Pnnm", "property": "Bader charges", "method": {"name": "r²SCAN, with Bader's analysis of the density", "program": "our DFT code", "known_error": "In our tests on over 100 crystals, our DFT code's and VASP's mean charges of an element differed by 0.01 e in the median, and by about 0.3 e at most, in perchlorates, where our DFT code's match a calculation with all the electrons."}, "notes": ["A Bader charge is not an oxidation state: in a salt it's usually smaller, and in an alloy it also counts how the atoms share the space.", "Our own script averages the atoms' charges, and gives any maximum of the density on a bond between two like atoms of a non-metal or metalloid to those atoms.", "The remaining notes are on the crystal's structure and ground state.", "The gap in r²SCAN is typically 20 to 30% too narrow, by our tests."], "structure": {"cell": {"a": 3.933, "b": 5.293, "c": 2.363}, "sites": [["C", "4g", 0.0493, 0.1458, 0], ["N", "4g", 0.2572, 0.6917, 0]], "relaxed_in": "r²SCAN", "starting_structure": "a calculated one from the Materials Cloud three-dimensional crystals database, as copied in the data set Massive Atomic Diversity"}, "values": {"mean_charges_e": {"C": 1.16, "N": -1.16}, "mean_basin_volumes_Å3": {"C": 3.8, "N": 8.5}}, "ground_state": {"method": "r²SCAN", "program": "our DFT code", "energy_above_hull_meV_per_atom": 404, "magnetic_order": "none"}, "run_times": {"this_property": ["Our DFT code, r²SCAN single point with Bader charges (8 atoms, 770 k-points): 15 s on 4 vCPUs (Intel Xeon)."]}}